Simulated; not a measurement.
{"formula": "Hf3Al2", "space_group": "P4_2/mnm", "property": "phonon spectrum", "method": {"name": "harmonic phonons by finite displacements in r²SCAN", "program": "The DFT code for the forces and phonopy 4.13 for the interpolation, with our own scripts for the force constants and sums", "known_error": "In our tests on crystals that r²SCAN makes metals without moments, the entropy at 298 K was typically 2% from the measured one and at worst 13% too low (13 crystals), the highest optical frequency at Γ, without any longitudinal shift, typically 4% and at worst 14% (14), and the zone's boundary wasn't tested."}, "notes": ["The force constants are from frozen waves at 6 distinct wavevectors, on a superlattice that is at least 13 Å across.", "The electrons are smeared by 0.15 eV, which weakens any anomaly that comes from the Fermi surface.", "The sums over the modes are given whether or not the crystal survives to each temperature, and leave out anharmonicity, thermal expansion and the electrons' part.", "The k-points can move a metal's low modes far: in our tests a denser mesh raised one by half in one metal, and made a large imaginary one real in another.", "An instability that the Fermi surface causes between the calculated wavevectors could be missed, as could a weak one to a uniform strain.", "The Debye temperature is that of a Debye spectrum with the same mean frequency, and can lie far from the usual one, which rests on the sound waves.", "The dispersion's lines are in the reciprocal axes of the conventional cell, and run from Γ up to the wave that doubles the primitive cell. A point with * is interpolated, which is least sure for the lowest branches, and can make a real mode imaginary.", "The values leave out spin–orbit coupling."], "values": {"has_imaginary_modes": false, "highest_frequency_cm-1": 407, "optical_frequencies_at_gamma_cm-1": [45, 54, 58, 62, 62, 74, 74, 74, 79, 87, 89, 90, 90, 92, 100, 100, 102, 112, 112, 114, 114, 116, 118, 118, 120, 120, 120, 123, 123, 130, 130, 136, 143, 259, 265, 266, 266, 268, 268, 273, 273, 279, 279, 281, 284, 302, 302, 303, 303, 311, 311, 315, 332, 386, 400, 405, 406], "frequencies_at_zone_boundary_cm-1": {"X": [44, 44, 59, 59, 60, 60, 68, 68, 69, 69, 80, 80, 87, 87, 92, 92, 98, 98, 104, 104, 105, 105, 107, 107, 111, 111, 114, 114, 115, 115, 120, 120, 131, 131, 136, 136, 261, 261, 267, 267, 270, 270, 274, 274, 279, 279, 281, 281, 302, 302, 303, 303, 310, 310, 324, 324, 394, 394, 405, 405], "M": [45, 45, 64, 64, 69, 69, 73, 73, 79, 79, 81, 81, 84, 84, 94, 94, 94, 94, 101, 101, 102, 102, 103, 103, 109, 109, 111, 111, 123, 123, 125, 125, 126, 126, 129, 129, 261, 261, 265, 265, 273, 273, 275, 275, 276, 276, 276, 276, 303, 303, 304, 304, 312, 312, 325, 325, 393, 393, 405, 405], "R": [50, 50, 60, 60, 69, 69, 73, 73, 85, 85, 85, 85, 88, 88, 89, 89, 103, 103, 106, 106, 108, 108, 111, 111, 114, 114, 114, 114, 120, 120, 124, 124, 127, 127, 129, 129, 265, 265, 268, 268, 270, 270, 273, 273, 274, 274, 286, 286, 302, 302, 304, 304, 309, 309, 321, 321, 396, 396, 405, 405], "A": [59, 59, 60, 60, 61, 61, 77, 77, 85, 85, 87, 87, 88, 88, 94, 94, 97, 97, 102, 102, 107, 107, 108, 108, 114, 114, 118, 118, 119, 119, 120, 120, 127, 127, 137, 137, 265, 265, 268, 268, 269, 269, 273, 273, 276, 276, 280, 280, 301, 301, 305, 305, 310, 310, 318, 318, 395, 395, 404, 404], "Z": [62, 62, 67, 67, 71, 71, 72, 72, 80, 80, 82, 82, 84, 84, 88, 88, 100, 100, 103, 103, 107, 107, 112, 112, 112, 112, 116, 116, 117, 117, 119, 119, 120, 120, 133, 133, 262, 262, 268, 268, 270, 270, 275, 275, 280, 280, 282, 282, 303, 303, 304, 304, 309, 309, 319, 319, 396, 396, 407, 407]}, "dispersion_cm-1": {"(ζ, 0, 0)": {"ζ = 0": [0, 0, 0, 45, 54, 58, 62, 62, 74, 74, 74, 79, 87, 89, 90, 90, 92, 100, 100, 102, 112, 112, 114, 114, 116, 118, 118, 120, 120, 120, 123, 123, 130, 130, 136, 143, 259, 265, 266, 266, 268, 268, 273, 273, 279, 279, 281, 284, 302, 302, 303, 303, 311, 311, 315, 332, 386, 400, 405, 406], "ζ = 1/4*": [31, 34, 43, 49, 50, 62, 62, 68, 73, 74, 77, 77, 85, 86, 88, 93, 97, 100, 101, 104, 107, 108, 109, 114, 114, 115, 115, 117, 119, 119, 120, 125, 125, 132, 135, 141, 259, 263, 266, 267, 269, 269, 272, 275, 279, 281, 281, 283, 302, 302, 303, 303, 310, 310, 318, 330, 389, 399, 405, 406], "ζ = 1/2": [44, 44, 59, 59, 60, 60, 68, 68, 69, 69, 80, 80, 87, 87, 92, 92, 98, 98, 104, 104, 105, 105, 107, 107, 111, 111, 114, 114, 115, 115, 120, 120, 131, 131, 136, 136, 261, 261, 267, 267, 270, 270, 274, 274, 279, 279, 281, 281, 302, 302, 303, 303, 310, 310, 324, 324, 394, 394, 405, 405]}, "(ζ, ζ, 0)": {"ζ = 0": [0, 0, 0, 45, 54, 58, 62, 62, 74, 74, 74, 79, 87, 89, 90, 90, 92, 100, 100, 102, 112, 112, 114, 114, 116, 118, 118, 120, 120, 120, 123, 123, 130, 130, 136, 143, 259, 265, 266, 266, 268, 268, 273, 273, 279, 279, 281, 284, 302, 302, 303, 303, 311, 311, 315, 332, 386, 400, 405, 406], "ζ = 1/4*": [38, 46, 47, 48, 63, 67, 69, 70, 73, 75, 77, 78, 79, 82, 91, 94, 96, 97, 101, 101, 106, 107, 111, 111, 112, 113, 113, 116, 117, 120, 122, 124, 125, 130, 133, 139, 260, 262, 266, 266, 269, 271, 273, 275, 278, 279, 280, 281, 302, 303, 303, 303, 310, 311, 320, 328, 390, 397, 405, 405], "ζ = 1/2": [45, 45, 64, 64, 69, 69, 73, 73, 79, 79, 81, 81, 84, 84, 94, 94, 94, 94, 101, 101, 102, 102, 103, 103, 109, 109, 111, 111, 123, 123, 125, 125, 126, 126, 129, 129, 261, 261, 265, 265, 273, 273, 275, 275, 276, 276, 276, 276, 303, 303, 304, 304, 312, 312, 325, 325, 393, 393, 405, 405]}, "(0, 0, ζ)": {"ζ = 0": [0, 0, 0, 45, 54, 58, 62, 62, 74, 74, 74, 79, 87, 89, 90, 90, 92, 100, 100, 102, 112, 112, 114, 114, 116, 118, 118, 120, 120, 120, 123, 123, 130, 130, 136, 143, 259, 265, 266, 266, 268, 268, 273, 273, 279, 279, 281, 284, 302, 302, 303, 303, 311, 311, 315, 332, 386, 400, 405, 406], "ζ = 1/4*": [38, 38, 49, 56, 61, 64, 64, 68, 78, 78, 78, 87, 87, 88, 88, 90, 97, 100, 100, 103, 104, 111, 111, 114, 114, 115, 116, 116, 117, 122, 122, 123, 127, 127, 129, 142, 260, 264, 267, 267, 270, 272, 272, 272, 280, 281, 281, 283, 303, 303, 303, 303, 310, 310, 315, 328, 389, 400, 406, 406], "ζ = 1/2": [62, 62, 67, 67, 71, 71, 72, 72, 80, 80, 82, 82, 84, 84, 88, 88, 100, 100, 103, 103, 107, 107, 112, 112, 112, 112, 116, 116, 117, 117, 119, 119, 120, 120, 133, 133, 262, 262, 268, 268, 270, 270, 275, 275, 280, 280, 282, 282, 303, 303, 304, 304, 309, 309, 319, 319, 396, 396, 407, 407]}}, "density_of_states": {"bin_width_cm-1": 25, "percent_of_modes": [0, 2, 12, 16, 24, 6, 0, 0, 0, 0, 14, 6, 13, 1, 0, 3, 3]}, "mean_frequency_cm-1": 180, "mean_frequency_by_element_cm-1": {"Hf": 103, "Al": 295}, "debye_temperature_of_the_mean_frequency_K": 345, "widest_gap_cm-1": 116, "branch_groups": [{"branches": 36, "range_cm-1": [0, 143], "kinetic_energy_percent": {"Hf": 97}}, {"branches": 12, "range_cm-1": [259, 286], "kinetic_energy_percent": {"Al": 95}}, {"branches": 8, "range_cm-1": [301, 332], "kinetic_energy_percent": {"Al": 94}}, {"branches": 4, "range_cm-1": [386, 407], "kinetic_energy_percent": {"Al": 98}}], "zero_point_energy_meV_per_atom": 33.4, "vibrational_free_energy_meV_per_atom": {"50 K": 33, "100 K": 28, "200 K": 8, "298 K": -23, "600 K": -159, "1000 K": -398}, "vibrational_entropy_J_per_K_mol_atoms": {"50 K": 4.5, "100 K": 12.7, "200 K": 25.5, "298 K": 34.3, "600 K": 51.0, "1000 K": 63.6}, "isochoric_heat_capacity_J_per_K_mol_atoms": {"50 K": 8.5, "100 K": 15.3, "200 K": 21.1, "298 K": 23.0, "600 K": 24.4, "1000 K": 24.8}, "isochoric_specific_heat_at_298_K_J_per_g_K": 0.195, "mean_on_site_force_constant_N_per_m": {"Hf": 131, "Al": 146}, "rms_displacement_along_one_axis_at_298_K_Å": {"Hf": 0.076, "Al": 0.077}, "rms_displacement_along_one_axis_at_0_K_Å": {"Hf": 0.032, "Al": 0.049}, "rms_displacement_by_axis_at_298_K_Å": {"Hf": {"c": 0.083, "perpendicular to c": 0.073}, "Al": {"c": 0.081, "perpendicular to c": 0.075}}}, "structure": {"cell": {"a": 7.545, "c": 6.878}, "sites": [["Hf", "4d", 0, 0.5, 0.25], ["Hf", "4f", 0.1545, 0.1545, 0], ["Hf", "4g", 0.2978, 0.7022, 0], ["Al", "8j", 0.3787, 0.3787, 0.2099]], "relaxed_in": "r²SCAN", "starting_structure": "a calculated one from the Materials Project"}, "ground_state": {"method": "r²SCAN", "program": "dft", "energy_above_hull_meV_per_atom": 37, "magnetic_order": "none"}, "notes_on_the_results": {"notes": ["The zone's boundary is listed only where a wave doubles the cell. The softest mode there has 99% of its kinetic energy on Hf. Hf moves furthest."]}, "run_times": {"this_property": ["r²SCAN single point, 43 runs: from 42 s (20 atoms, 256 k-points) to 9.7 min (40 atoms, 128 k-points) on 16 vCPUs (Intel Xeon), summing to 3.7 h.", "phonopy, phonon spectrum and thermal properties from given force constants (20 atoms): 3 s on 4 vCPUs (AMD EPYC).", "phonopy, phonon density of states from given force constants (20 atoms): 2 s on 4 vCPUs (AMD EPYC).", "phonopy, phonon dispersion from given force constants (20 atoms): 2 s on 4 vCPUs (AMD EPYC).", "Together these used 59 vCPU-hours."]}}